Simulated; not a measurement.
{"formula": "La7CoBr12", "space_group": "R-3", "property": "magnetic ground state among collinear orders", "method": {"name": "r²SCAN+rVV10", "program": "dft", "known_error": "On insulators without a U in our tests, it told rightly whether a magnet has a net moment or is an antiferromagnet in 124 of 135, missed measured ordered moments by 0.4 μB on average, and gave an order to 9 of 22 that really have none. Its competing phases and elements may have used any of our builds. Put on one zero, their energies agreed within 0.13 meV per atom in nine of ten, but about one magnetic run in fifty ended in another state."}, "notes": ["The moments are spins alone, and a site's is that within a sphere whose radius is about 0.4 of its atom's shortest bond.", "A label such as La2 counts that element's sites, in the structure's order.", "Without a U, the gap in r²SCAN+rVV10 of a compound with moments on an open d shell can be several times too narrow."], "caution": "Some of these results are doubtful; see the notes after them.", "structure": {"cell": {"a": 15.274, "c": 10.161}, "sites": [["La", "3a", 0, 0, 0], ["La", "18f", 0.0421, 0.1629, 0.3375], ["Co", "3b", 0, 0, 0.5], ["Br", "18f", 0.0259, 0.5883, 0.1615], ["Br", "18f", 0.05, 0.1912, 0.849]], "relaxed_in": "r²SCAN+rVV10", "starting_structure": "a calculated one from the Alexandria database"}, "values": {"magnetic_order": "antiferromagnetic", "kind_of_order_is_decided_in_this_method": false, "net_moment_μB_per_formula_unit": 0.0, "site_moments_μB": {"La2": [0.1, -0.1, 0.07, -0.07], "Co": [0.91, -0.91]}, "list_of_orders": [{"order": "the ground state's order (spins opposed in all of the Co–Co pairs at 9.35 Å and none at 9.51 Å)", "energy_meV_per_magnetic_atom": -88}, {"order": "spins opposed in none of the Co–Co pairs at 9.35 Å and half at 9.51 Å", "energy_meV_per_magnetic_atom": -87}, {"order": "spins opposed in all of the Co–Co pairs at 9.35 Å and all at 9.51 Å", "energy_meV_per_magnetic_atom": -84}, {"order": "parallel spins on Co", "energy_meV_per_magnetic_atom": 0}]}, "ground_state": {"method": "r²SCAN+rVV10", "program": "dft", "energy_above_hull_meV_per_atom": 28}, "notes_on_the_results": {"notes": ["Its opposed spins lie so far apart that its lead over parallel ones probably comes from another filling of the orbitals, and not from their coupling, so the kind of order isn't decided.", "By their coarse meshes of k-points, the list's energies can be several meV off.", "Spins are opposed in 1/3 of the Co–Co pairs at 9.45 Å and in all at 10.16 Å. The spins form alternating (101) layers, 8.1 Å apart.", "This is the lowest state found from 13 collinear starts. The list's distances and energies, per Co, are from rougher runs with fewer k-points, on one structure close to the final one. With the two compared states relaxed and with the full k-points, this state lies 117 meV per Co below the state whose large Co spins are parallel. The list leaves out further states, from −81 up.", "A distortion to a lower symmetry strains the crystal by up to 1.2% and shifts atoms by up to 0.08 Å, which is averaged out in the structure that is given."]}}